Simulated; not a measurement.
{"formula": "Sc13Ag2", "space_group": "P-1", "property": "relaxed structure and formation energy", "method": {"name": "r²SCAN", "program": "dft", "known_error": "On alloys and other crystals with few anions or none in our tests, it missed measured formation enthalpies by 0.05 eV per atom and volumes by 1.5% on average. Its competing phases and elements may have used any of our builds. Put on one zero, their energies agreed within 0.13 meV per atom in nine of ten, but about one magnetic run in fifty ended in another state."}, "notes": ["The hull is built from a list of measured and predicted phases of these elements, in the same method. Most of those were relaxed by a learned potential and then loosely by DFT, which in a few left the potential's cell as it was.", "In our tests the cohesive energies of 22 transition metals missed by 0.4 eV per atom on average, and a compound carries its elements' errors in proportion.", "The states at the Fermi level are averaged over about 0.1 eV.", "A label such as Sc1 counts that element's sites, in the structure's order.", "The formation energy is relative to hcp Sc (ferromagnetic in r²SCAN, unlike the real metal; the moments lower that metal by about 40 meV per Sc atom) and fcc Ag.", "Our list of phases has no other structure of this formula, so none was compared.", "r²SCAN can give a metal moments that are too large, or that the real one lacks, and can choose the wrong order."], "caution": "Some of these results are doubtful; see the notes after them.", "values": {"formation_energy_eV_per_atom": -0.009, "energy_above_hull_meV_per_atom": 69, "cohesive_energy_eV_per_atom": 3.88, "band_gap_eV": 0.0, "states_at_fermi_level_per_eV_per_atom": 1.1, "unenhanced_sommerfeld_coefficient_mJ_per_K2_per_mol_of_atoms": 2.58, "density_g_per_cm3": 3.75, "volume_Å3_per_atom": 23.64, "magnetic_order": "ferromagnetic", "kind_of_order_is_decided_in_this_method": false, "net_moment_μB_per_formula_unit": 6.76, "dimensions_of_bonding": 3, "is_polar": false, "nearest_neighbours_Å": {"Sc–Ag": 2.83, "Sc–Sc": 3.04}, "neighbours": {"Sc1": "2 Ag at 2.95 Å and 12 Sc at 3.04 to 3.64 Å", "Sc2": "2 Ag at 2.92 and 2.93 Å and 10 Sc at 3.12 to 3.61 Å [distorted anticuboctahedron]", "Sc3": "11 Sc at 3.04 to 3.41 Å and 1 Ag at 3.48 Å", "Sc4": "2 Ag at 2.84 and 2.95 Å and 11 Sc at 3.14 to 3.64 Å", "Sc5": "12 Sc at 3.09 to 3.78 Å and 1 Ag at 3.79 Å", "Sc6": "2 Ag at 3.14 and 3.24 Å and 11 Sc at 3.21 to 3.48 Å", "Sc7": "1 Ag at 2.83 Å and 12 Sc at 3.23 to 3.78 Å", "Ag": "9 Sc at 2.83 to 3.48 Å"}, "lowest_mixture_of_other_formulas": [{"formula": "Sc", "share_of_atoms": 0.6}, {"formula": "Sc2Ag", "space_group": "Fd-3m", "share_of_atoms": 0.4, "formation_energy_eV_per_atom": -0.195, "structure_is_from": "Alexandria"}], "energy_above_that_mixture_meV_per_atom": 69}, "structure": {"cell": {"a": 6.144, "b": 8.097, "c": 7.939, "alpha": 66.16, "beta": 82.75, "gamma": 79.45}, "sites": [["Sc", "1a", 0, 0, 0], ["Sc", "2i", 0.1126, 0.7388, 0.4788], ["Sc", "2i", 0.1994, 0.1518, 0.2293], ["Sc", "2i", 0.2479, 0.577, 0.9488], ["Sc", "2i", 0.3142, 0.9694, 0.6594], ["Sc", "2i", 0.3787, 0.3888, 0.4083], ["Sc", "2i", 0.4957, 0.7903, 0.1464], ["Ag", "2i", 0.064, 0.3807, 0.7705]], "relaxed_in": "r²SCAN", "before_relaxation": {"source": "a calculated one from the Alexandria database", "space_group": "P-1", "cell": {"a": 6.033, "b": 7.999, "c": 8.019, "alpha": 66.95, "beta": 81.22, "gamma": 80.59}, "sites": [["Sc", "1a", 0, 0, 0], ["Sc", "2i", 0.1147, 0.7379, 0.4773], ["Sc", "2i", 0.2158, 0.1581, 0.2265], ["Sc", "2i", 0.2501, 0.5869, 0.9426], ["Sc", "2i", 0.2975, 0.978, 0.6478], ["Sc", "2i", 0.3843, 0.3894, 0.4101], ["Sc", "2i", 0.4975, 0.7983, 0.1487], ["Ag", "2i", 0.0649, 0.3839, 0.7668]]}}, "notes_on_the_results": {"notes": ["DFT reaches this structure both by itself and after a learned potential has taken the relaxation's first steps. No distortion of lower symmetry was looked for, except any that an order of spins or orbitals brings, so the crystal may be unstable against one.", "The relaxed crystal is itself among the listed phases, one from Alexandria.", "The magnetic order is undecided, since the lowest states are too close to rank with confidence."]}, "run_times": {"relaxation_and_ground_state": ["The learned potential PET-MAD, first guess at the structure, which DFT may not use (15 atoms): 10 s on 4 vCPUs (AMD EPYC).", "r²SCAN single point, 55 runs: from 11 s (15 atoms, 140 k-points, light settings) to 6.1 min (30 atoms, 80 k-points, spin-polarised, light settings) on 16 vCPUs (AMD EPYC), summing to 91 min.", "r²SCAN relaxation, 4 runs (spin-polarised): from 38 s (15 atoms, 45 k-points, 4 steps) to 3.5 min (15 atoms, 120 k-points, 7 steps) on 16 vCPUs (AMD EPYC), summing to 9.2 min.", "r²SCAN single point (30 atoms, 70 k-points, spin-polarised, light settings): 3.6 min on 16 vCPUs (AMD EPYC).", "r²SCAN single point with band energies (15 atoms, 280 k-points, bands at 357 k-points, spin-polarised): 3.0 min on 16 vCPUs (AMD EPYC).", "Together these used 28 vCPU-hours."]}}